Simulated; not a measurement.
{"formula": "Sr2Au6Sn3", "space_group": "P-62m", "property": "electric field gradients and quadrupole couplings", "method": {"name": "r²SCAN", "program": "dft", "known_error": "These runs use's own PAW data, which differ from the ground state's."}, "notes": ["The gradients are for atoms at rest. Vzz is the tensor's principal value of largest size. A coupling is the size of eQVzz/h, for the isotope's tabulated quadrupole moment Q (Stone, IAEA, INDC(NDS)-0833, 2021). A site's number counts its element's sites in the structure's order.", "Spin–orbit coupling is left out, which can move the gradients at and beside Au and Sn. In our tests it moved some heavy elements' by next to nothing, and Bi's in Bi₂Se₃ by over half."], "caution": "Some of these results are doubtful; see the notes after them.", "structure": {"cell": {"a": 8.143, "c": 4.746}, "sites": [["Sr", "2c", "1/3", "2/3", 0], ["Au", "3f", 0.1984, 0, 0], ["Au", "3g", 0.6807, 0, 0.5], ["Sn", "3g", 0.3522, 0, 0.5]], "relaxed_in": "r²SCAN", "starting_structure": "a guess, made by putting other elements into a known structure and scaling its cell"}, "values": {"sites": {"Sr": {"Vzz_1e21_V_per_m2": 1.08, "asymmetry": 0.0, "isotope": "87Sr", "quadrupole_coupling_size_MHz": 7.97, "highest_NQR_line_MHz": 1.33}, "Au1": {"Vzz_1e21_V_per_m2": 16.4, "asymmetry": 0.42, "Vzz_axis": "at right angles to c", "isotope": "197Au", "quadrupole_coupling_size_MHz": 217, "highest_NQR_line_MHz": 111}, "Au2": {"Vzz_1e21_V_per_m2": 20.5, "asymmetry": 0.67, "Vzz_axis": "along c", "isotope": "197Au", "quadrupole_coupling_size_MHz": 271, "highest_NQR_line_MHz": 145}, "Sn": {"Vzz_1e21_V_per_m2": 2.73, "asymmetry": 0.92}}}, "ground_state": {"method": "r²SCAN", "program": "dft", "energy_above_hull_meV_per_atom": 58, "magnetic_order": "none"}, "notes_on_the_results": {"notes": ["By Löwdin's projections in the DFT code, Au1's d orbitals hold 9.71 electrons, and dxy + dx²−y² − (dxz + dyz)/2 − dz² is −0.07, with z along the axis of Vzz; Au2's d orbitals hold 9.69 electrons, and dxy + dx²−y² − (dxz + dyz)/2 − dz² is −0.08, with z along the axis of Vzz. These counts move charge from anions to cations, so they compare only between sites with like neighbours, and to about 0.03 electron. A positive imbalance makes Vzz more positive, but uneven p orbitals, which aren't counted, often outweigh it.", "The gradient at Au1 and Au2 is less sure than the known error says. Those of linear gold(I) were 11 to 38% too small, and those of square-planar gold(III) up to 1.9 mm/s off, most of all where the measured one is near zero.", "At Sr and Sn, a coarser mesh of k-points may change the gradient by up to a quarter, or by 0.04 × 10²¹ V/m² where it is small.", "Where the asymmetry is near 1, Vzz's sign and axis say little."]}, "run_times": {"this_property": ["r²SCAN single point with electric field gradients (11 atoms, 896 k-points): 78 s on 4 vCPUs (Intel Xeon).", "r²SCAN single point with electric field gradients on a coarser k-mesh as a check (11 atoms, 396 k-points): 55 s on 4 vCPUs (Intel Xeon).", "r²SCAN single point (11 atoms, 396 k-points): 83 s on 4 vCPUs (Intel Xeon).", "Together these used 14 vCPU-minutes."]}}